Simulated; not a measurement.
{"formula": "CdSiP2", "space_group": "I-42d", "property": "vacancy", "of": {"defect": "Cd vacancy", "charge": 0}, "method": {"name": "r²SCAN supercell, relaxed in a fixed cell", "program": "dft", "known_error": "In 25 pure metals the vacancy's energy was 0.3 eV from the measured one on average and up to 1.1 eV off, and five vacancies other than O's in compounds with a gap were 0.2 to 1.1 eV too low; no alloy or metallic compound was checked, and of magnetic compounds only two oxides, whose O vacancies were 0.3 and 0.9 eV too high."}, "notes": ["It is in a supercell of 64 atoms that repeats every 11.4 Å.", "In the compound the chemical potential of Cd is at most its element's, and wherever it is lower, the vacancy costs less by as much.", "This functional tends to spread holes that may really be localised, with a distortion and a deep level, and no starting structure was made to localise a single one.", "Only the neutral defect was calculated, though in a crystal with a gap a charged one may cost less.", "The remaining notes are on the crystal's structure and ground state.", "The gap in r²SCAN is typically 20 to 30% too narrow, by our tests."], "caution": "Some of these results are doubtful; see the notes after them.", "structure": {"cell": {"a": 5.694, "c": 10.482}, "sites": [["Cd", "4a", 0, 0, 0], ["Si", "4b", 0, 0, 0.5], ["P", "8d", 0.2962, 0.25, 0.125]], "relaxed_in": "r²SCAN", "starting_structure": "a calculated one from the Open Quantum Materials Database"}, "values": {"formation_energy_with_its_atom_put_in_its_element_eV": 3.22, "the_same_with_no_atom_moved_eV": 3.65, "element_as": "hcp Cd (space group P6_3/mmc)", "change_of_net_moment_muB": null}, "ground_state": {"method": "r²SCAN", "program": "dft", "energy_above_hull_meV_per_atom": 0, "magnetic_order": "none"}, "notes_on_the_results": {"notes": ["Relaxing moves the nearest atoms: 4 P by 0.18 Å inwards.", "It has no moment. A state with 1.8 μB lies 0.06 eV lower in this cell. It was set aside, since it lies higher once each has its estimated correction for band filling. That estimate is rough for such a vacancy, so its moment is unsure. The crystal's gap in r²SCAN is 1.61 eV, and the vacancy leaves 2.0 holes in the valence band or near it. Electrons or holes crowd the band of so small a cell, and an estimate of that, 0.17 eV, has been taken off the energy. Even so, the vacancy's energy can lie 0.5 eV from a lone one's.", "A learned potential (PET-OMat) gave DFT its first guess, and found no other low minimum by pushing the atoms around this vacancy. Two further starting structures for DFT had a new bond between two of the vacancy's anions. Those gave no clearly lower form."]}, "run_times": {"this_property": ["The learned potential PET-OMat, relaxations of a supercell with a vacancy (63 atoms, 1 defect position): 32 s on 16 vCPUs (AMD EPYC).", "r²SCAN relaxation in a fixed cell, 7 runs (9 k-points): from 17 s (64 atoms, 4 steps) to 91 s (63 atoms, spin-polarised, 4 steps) on 16 vCPUs (AMD EPYC), summing to 6.2 min.", "r²SCAN single point, 8 runs (63 atoms): from 14 s (9 k-points) to 52 s (9 k-points, spin-polarised) on 16 vCPUs (AMD EPYC), summing to 4.6 min.", "r²SCAN single point, 2 runs (8 atoms): 7 s (72 k-points) and 8 s (128 k-points) on 4 vCPUs (AMD EPYC).", "Together these used 3.0 vCPU-hours.", "Its runs, timed or not, include those on the perfect crystal, but not any shared ones behind its element's energy."]}}